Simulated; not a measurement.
{"formula": "Cu3SbS4", "space_group": "I-42m", "property": "surface energy and work function", "of": {"face": "(1 0 2)", "termination": "S, with Cu3SbS2 at 0.10 Å beneath it as cut"}, "method": {"name": "r²SCAN on a slab", "program": "dft", "known_error": "In our r²SCAN tests, work functions were 0.2 eV too low on average and up to 0.7 (37 faces of 16 crystals), and five elements' mean surface energies within 21% of measurement; compounds' are untested."}, "notes": ["The surface stress is rough: in our test on one face of a metal, it went from 0.8 to 1.9 N/m with the mesh and the thickness.", "The cut breaks 7.4 Cu–S (2.29 to 2.30 Å) and 2.5 Sb–S (2.44 Å) bonds per nm², for the two new faces together.", "The slab is bare and stoichiometric. A learned potential (PET-OMat) chose its cut and starting positions, from which r²SCAN relaxed it. A reconstruction may have been missed, and no other thickness was tried.", "The values leave out spin–orbit coupling.", "The remaining notes are on the crystal's structure and ground state.", "r²SCAN puts Cu's and Ag's filled d levels too high, so such a compound's gap is typically 0.6 to 1.1 eV too narrow, and can close."], "caution": "Some of these results are doubtful; see the notes after them.", "structure": {"cell": {"a": 5.371, "c": 10.741}, "sites": [["Cu", "2a", 0, 0, 0], ["Cu", "4d", 0, 0.5, 0.25], ["Sb", "2b", 0, 0, 0.5], ["S", "8i", 0.238, 0.238, 0.1317]], "relaxed_in": "r²SCAN", "starting_structure": "a measured one from the Crystallography Open Database", "slab": {"atoms": 48, "thickness_A": 11.4, "surface_cell": {"a": 5.37, "b": 15.19, "gamma": 90.0}}}, "values": {"surface_energy_J_per_m2": 0.32, "work_function_eV": 5.38, "tensile_surface_stress_averaged_over_directions_N_per_m": 0.5, "outer_atoms_move_out_from_slab_middle_A": {"S": -0.12}}, "ground_state": {"method": "r²SCAN", "program": "dft", "energy_above_hull_meV_per_atom": 15, "magnetic_order": "none"}, "notes_on_the_results": {"notes": ["The atoms of so soft a crystal can stay where the learned potential left them, with forces under the limit, so the outer atoms' moves are unsure."]}, "run_times": {"this_property": ["The learned potential PET-OMat, first guess at the structure, which DFT may not use (8 atoms): 12 s on 4 vCPUs (AMD EPYC).", "The learned potential PET-OMat, screening and relaxations of candidate slabs, 3 runs (at most 112 atoms): from 50 s (1 face) to 4.8 min (13 faces) on 16 vCPUs, summing to 6.7 min.", "r²SCAN relaxation in a fixed cell, 4 runs (cell with vacuum): from 85 s (24 atoms, 49 k-points, 5 steps) to 12 min (48 atoms, 21 k-points, 4 steps) on 16 vCPUs (AMD EPYC), summing to 25 min.", "r²SCAN single point, 6 runs: from 30 s (8 atoms, 1,540 k-points) to 3.8 min (48 atoms, 45 k-points, cell with vacuum) on 16 vCPUs (AMD EPYC), summing to 9.0 min.", "r²SCAN single point, 2 runs (8 atoms): 2.1 min (1,458 k-points) and 3.3 min (1,573 k-points) on 4 vCPUs (AMD EPYC).", "r²SCAN single point with band energies (24 atoms, 121 k-points, bands at 28 k-points, cell with vacuum): 3.1 min on 16 vCPUs (AMD EPYC).", "Together these used 12 vCPU-hours.", "These runs were for 4 cuts of its faces together."]}}